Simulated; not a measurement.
{"formula": "Sr3Pt2Al2", "space_group": "Pbcm", "property": "electric field gradients and quadrupole couplings", "method": {"name": "r²SCAN", "program": "dft", "known_error": "These runs use's own PAW data, which differ from the ground state's."}, "notes": ["The gradients are for atoms at rest. Vzz is the tensor's principal value of largest size. A coupling is the size of eQVzz/h, for the isotope's tabulated quadrupole moment Q (Stone, IAEA, INDC(NDS)-0833, 2021). A site's number counts its element's sites in the structure's order.", "Spin–orbit coupling is left out, which can move the gradients at and beside Pt. In our tests it moved some heavy elements' by next to nothing, and Bi's in Bi₂Se₃ by over half.", "We haven't compared a gradient at Pt with measurement, so the known error doesn't cover it."], "caution": "Some of these results are doubtful; see the notes after them.", "structure": {"cell": {"a": 6.235, "b": 8.263, "c": 14.082}, "sites": [["Sr", "4d", 0.1391, 0.229, 0.25], ["Sr", "8e", 0.3596, 0.6071, 0.5973], ["Pt", "8e", 0.131, 0.5261, 0.092], ["Al", "4c", 0.0945, 0.25, 0], ["Al", "4d", 0.3235, 0.5795, 0.25]], "relaxed_in": "r²SCAN", "starting_structure": "a calculated one from the Alexandria database"}, "values": {"sites": {"Sr1": {"Vzz_1e21_V_per_m2": 6.08, "asymmetry": 0.2, "isotope": "87Sr", "quadrupole_coupling_size_MHz": 44.9, "highest_NQR_line_MHz": 7.45}, "Sr2": {"Vzz_1e21_V_per_m2": -8.2, "asymmetry": 0.95, "isotope": "87Sr", "quadrupole_coupling_size_MHz": 60.5, "highest_NQR_line_MHz": 9.3}, "Pt": {"Vzz_1e21_V_per_m2": 31.4, "asymmetry": 0.61, "Vzz_axis": "at 87° to its shortest bond (to Al)"}, "Al1": {"Vzz_1e21_V_per_m2": -2.06, "asymmetry": 0.33, "isotope": "27Al", "quadrupole_coupling_size_MHz": 7.29, "highest_NQR_line_MHz": 2.14}, "Al2": {"Vzz_1e21_V_per_m2": 3.46, "asymmetry": 0.52, "isotope": "27Al", "quadrupole_coupling_size_MHz": 12.3, "highest_NQR_line_MHz": 3.51}}}, "ground_state": {"method": "r²SCAN", "program": "dft", "energy_above_hull_meV_per_atom": 44, "magnetic_order": "none"}, "notes_on_the_results": {"notes": ["By Löwdin's projections in the DFT code, Pt's d orbitals hold 9.09 electrons, and dxy + dx²−y² − (dxz + dyz)/2 − dz² is −0.13, with z along the axis of Vzz. These counts move charge from anions to cations, so they compare only between sites with like neighbours, and to about 0.03 electron. A positive imbalance makes Vzz more positive, but uneven p orbitals, which aren't counted, often outweigh it.", "The gradient at Pt is what is left of large parts that cancel.", "At Sr1, Sr2, Al1 and Al2, a coarser mesh of k-points may change the gradient by up to a quarter, or by 0.04 × 10²¹ V/m² where it is small.", "Where the asymmetry is near 1, Vzz's sign and axis say little."]}, "run_times": {"this_property": ["r²SCAN single point with electric field gradients (28 atoms, 140 k-points): 2.0 min on 4 vCPUs (Intel Xeon).", "r²SCAN single point with electric field gradients on a coarser k-mesh as a check (28 atoms, 105 k-points): 2.9 min on 4 vCPUs (Intel Xeon).", "r²SCAN single point (28 atoms, 120 k-points): 56 s on 16 vCPUs (Intel Xeon).", "Together these used 35 vCPU-minutes."]}}